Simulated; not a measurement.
{"formula": "LaTaO4", "space_group": "C2/c", "property": "band gap", "method": {"name": "HSE06, without phonons or spin–orbit coupling, but for the values that name the coupling", "program": "dft"}, "notes": ["HSE06's band edges were sought on its k-mesh, at points where the ground state's bands lie at or near their edges, and where its own levels pointed to a narrower gap. So a place that symmetry doesn't fix is usually taken from those bands, and is only rough.", "The change that spin–orbit coupling makes to the gap is from HSE06 made self-consistent with it.", "Coordinates of k are in the reciprocal axes of the conventional cell."], "structure": {"cell": {"a": 7.251, "b": 11.479, "c": 5.153, "beta": 129.34}, "sites": [["La", "4e", 0, 0.1328, 0.25], ["Ta", "4e", 0, 0.5969, 0.25], ["O", "8f", 0.1483, 0.2967, 0.6623], ["O", "8f", 0.2299, 0.4683, 0.196]], "relaxed_in": "r²SCAN", "starting_structure": "a calculated one from the Alexandria database"}, "values": {"band_gap_eV": 5.69, "gap_type": "indirect", "valence_top_at": "Γ", "conduction_bottom_at": "zone-boundary point k = (0, 1, 0)", "least_direct_gap_eV": 5.87, "least_direct_gap_at": "near k = (0, 0.8, 0)", "band_gap_with_spin_orbit_eV": 5.69, "least_direct_gap_with_spin_orbit_eV": 5.87}, "ground_state": {"method": "r²SCAN", "program": "dft", "energy_above_hull_meV_per_atom": 0, "band_gap_eV": 4.64, "band_gap_with_spin_orbit_eV": 4.63, "magnetic_order": "none"}, "notes_on_the_results": {"on_the_method": {"known_error": "In our tests on 35 oxides of early transition metals to which it gave over 4 eV, HSE06's gap was always wider than the measured one, mostly an edge of absorption, by 1.0 eV on average."}}, "run_times": {"this_property": ["HSE06 single point with band energies, 2 runs (12 atoms): 10 s (24 k-points, bands at 1 k-point) and 19 s (36 k-points, bands at 8 k-points) on 16 vCPUs (AMD EPYC).", "HSE06+SOC single point with band energies (12 atoms, 24 k-points, bands at 1 k-point): 77 s on 16 vCPUs (AMD EPYC).", "Together these used 28 vCPU-minutes."]}}